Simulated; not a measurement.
{"formula": "Y3Pd4Al2", "space_group": "C2/m", "property": "Bader charges", "method": {"name": "r²SCAN, with Bader's analysis of the density", "program": "our DFT code", "known_error": "In our tests on over 100 crystals, our DFT code's and VASP's mean charges of an element differed by 0.01 e in the median, and by about 0.3 e at most, in perchlorates, where our DFT code's match a calculation with all the electrons."}, "notes": ["Sites are numbered by element in the order of the structure's list, and are given only where an element's atoms differ by 0.05 e or more.", "A Bader charge is not an oxidation state: in a salt it's usually smaller, and in an alloy it also counts how the atoms share the space.", "Our own script averages the atoms' charges, and gives any maximum of the density on a bond between two like atoms of a non-metal or metalloid to those atoms.", "Electrons between the atoms, as in an electride, count as an atom's unless the density has a maximum there."], "values": {"mean_charges_e": {"Y": 1.69, "Pd": -1.86, "Al": 1.17}, "charges_of_unlike_sites_e": {"Y1": 1.78, "Y2": 1.65}, "mean_basin_volumes_Å3": {"Y": 16.3, "Pd": 27.3, "Al": 12.6}}, "structure": {"cell": {"a": 9.948, "b": 4.254, "c": 8.708, "beta": 96.38}, "sites": [["Y", "2a", 0, 0, 0], ["Y", "4i", 0.3755, 0, 0.6148], ["Pd", "4i", 0.0874, 0, 0.6361], ["Pd", "4i", 0.2826, 0, 0.9086], ["Al", "4i", 0.3236, 0, 0.2091]], "relaxed_in": "r²SCAN", "starting_structure": "a calculated one from the Alexandria database"}, "ground_state": {"method": "r²SCAN", "program": "our DFT code", "energy_above_hull_meV_per_atom": 42, "magnetic_order": "none"}, "run_times": {"this_property": ["Our DFT code, r²SCAN single point with Bader charges (9 atoms, 480 k-points): 12 s on 16 vCPUs (AMD EPYC)."]}}